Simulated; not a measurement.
{"formula": "Ta2O5", "space_group": "Cm", "property": "point defect", "of": {"defect": "Hf on Ta's site", "site": ["Ta", "2a", 0.4796, 0, 0.4523]}, "method": {"name": "r²SCAN supercell at one k-point, searched from several starting structures in PBEsol, relaxed in VASP, given its energies by single points in our DFT code, corrected for its size, and set against HSE06's band edges", "program": "VASP 6.6.1 for the supercells' structures, with our DFT code for their energies, our DFT code for the band edges and the permittivity, and pydefect 0.10.1 for the correction", "known_error": "Twenty-four acceptors' levels were 0.26 eV from measured ones on average, and mostly too deep, and localised holes were up to 0.8 eV too deep; formation energies were 0.5 eV off for Schottky and Frenkel pairs, nearly all in halides, and a like calculation of neutral oxygen vacancies was 0.8 eV off. All those tests but the oxygen vacancies' had VASP's energies for the supercells, and not our DFT code's. The cells weren't relaxed again in our DFT code, which would usually change the energies only slightly. A capture's relaxation and emission peak are more sensitive to that."}, "notes": ["Charges from +1 to −1 were calculated, in a supercell of 84 atoms whose images lie 10.0 Å apart. There, at one mean-value k-point, away from Γ, VASP relaxed eleven defect structures with PBEsol, and then, with r²SCAN, the best at each charge that the defect held. A relaxation stops, often at its first step in the second functional, once it is predicted to gain under 4 meV more in the first or 8 meV in the second, and that gain is counted. One that runs out of steps may have up to 50 meV left. The size correction (after Kumagai and Oba) uses a static permittivity of 22 to 33 by axis. Of three sites it is on the one that is lowest at a charge of −1, by 0.07 and 0.15 eV in PBEsol. Its other charges were started only there, and on another site its levels may differ. Of the five sites that Ta has, only three were calculated.", "Where Hf has a partly filled d or f shell, its levels are less sure, since r²SCAN misplaces such a shell.", "This Hf has no valence electron left to give once the defect's charge is −1, so at +1 the further holes are on the host's atoms. Only the nearest neighbours are listed, so longer bonds may be left out. In such a compound of Ta, HSE06's gap may be too wide as well as too narrow, and the levels' depths err with it. The edges' error also passes into the formation energies of charged states, and of those with a shallow or localised carrier.", "Spin–orbit coupling is left out, though it is strong in the 5d shell of Hf, so any level or spin that involves that shell is less sure.", "The remaining notes are on the crystal's structure and ground state.", "In a wide-gap oxide of Ti, V, Nb, Ta, Mo or W, the gap in r²SCAN is typically 0 to 15% below the measured edge of absorption, by our tests."], "caution": "The crystal's structure or ground state is in some doubt; see the notes after the results.", "structure": {"cell": {"a": 12.646, "b": 6.989, "c": 7.149, "beta": 121.84}, "sites": [["Ta", "2a", 0, 0, 0], ["Ta", "2a", 0.0483, 0, 0.5536], ["Ta", "2a", 0.4796, 0, 0.4523], ["Ta", "2a", 0.5438, 0, 0.0457], ["Ta", "4b", 0.2739, 0.2641, 0.0405], ["O", "2a", 0.0739, 0, 0.3191], ["O", "2a", 0.3158, 0, 0.161], ["O", "2a", 0.5091, 0, 0.7393], ["O", "2a", 0.5946, 0, 0.3662], ["O", "2a", 0.7285, 0, 0.1449], ["O", "2a", 0.8262, 0, 0.9457], ["O", "2a", 0.9562, 0, 0.7042], ["O", "4b", 0.1249, 0.208, 0.0603], ["O", "4b", 0.165, 0.1949, 0.737], ["O", "4b", 0.4238, 0.2005, 0.9943], ["O", "4b", 0.4255, 0.269, 0.3751]], "relaxed_in": "r²SCAN", "starting_structure": "a calculated one from the Materials Project"}, "values": {"host_band_gap_eV": 4.64, "stable_charges": null, "transition_levels": [{"charges": "+1/0", "above_valence_band_eV": null, "below_conduction_band_eV": null}, {"charges": "0/-1", "above_valence_band_eV": null, "below_conduction_band_eV": null}], "formation_energy_with_fermi_level_at_valence_band_top_eV": {"+1": null, "0": 1.87, "-1": 2.81}, "formation_energy_with_fermi_level_in_mid_gap_eV": 0.5, "growth_for_these_energies": {"favours_the_defect": "most", "chemical_potentials_from_elements_at_0_K_eV": {"Hf": -9.21, "Ta": -7.87}, "in_equilibrium_with": ["O₂ gas at 1000 K and 1 bar", "solid HfO₂ from the Materials Project"]}, "unpaired_electrons": {"+1": null, "0": 1, "-1": 0}, "capture_of_a_carrier": {"charge_before": 0, "captures": "electron", "zero_phonon_line_eV": 3.7, "relaxation_energy_eV": 1.35, "mean_phonon_energy_meV": 52, "huang_rhys_factor": null, "classical_barrier_to_nonradiative_capture_eV": 1.01, "emission_peak_if_radiative_eV": 2.34, "emission_width_at_300_K_eV": 0.71}}, "ground_state": {"method": "r²SCAN", "program": "our DFT code", "energy_above_hull_meV_per_atom": 56, "magnetic_order": "none"}, "notes_on_the_results": {"notes": ["Aligned by the mean electrostatic potential, HSE06's valence-band top lies 0.70 eV below r²SCAN's, and its conduction-band bottom 0.36 eV above r²SCAN's, whose gap is 3.57 eV with the supercell's settings. These values leave out spin–orbit coupling, which narrows the ground state's gap by 0.04 eV. Unless it is said below, a deep level stays put while those edges move, so its depth changes by that edge's shift.", "The formation energies and levels are from single points in our DFT code with r²SCAN, at the same k-point, on the structures that VASP relaxed: the perfect cell's and the defect's at charges of +1 and −1, and also as the trapped hole distorts it. The elements' energies are our DFT code's too, as the chemical potentials are. The structures, the spins, the orbitals that decide which states count and the relaxation that follows a capture are VASP's. So are r²SCAN's own gap and band edges above, and the energy by which the perfect crystal traps a carrier, which therefore compares only roughly with the energies here. Any other structure's energy is VASP's, plus the two codes' difference at the nearest of those charges.", "The level (+1/0) isn't settled, since if the localised hole comes out too deep, it comes out too near the valence band. At the level (0/−1) the hole is localised on a single O (one with 3 Ta neighbours). Its energy is taken from the orbital that it empties, in the distorted cell with that orbital filled, since r²SCAN would spread it out, and moves with the valence-band top from r²SCAN to HSE06.", "At a charge of −1, it has 5 O at 1.95 to 2.09 Å, where Ta had 5 O at 1.85 to 2.02 Å. At a charge of +1, it has 6 O at 1.90 to 2.18 Å, where Ta had 5 O at 1.85 to 2.02 Å, and lies 0.5 Å off the site, and 2 O atoms have moved 0.7 to 0.8 Å off their sites, and two O have formed a bond of 1.52 Å. At a charge of 0 the defect has the localised hole. 66% of its orbital is on one O, with 12% on another O nearby. The first O's 3 bonds to Ta, of 1.98 to 2.26 Å, change by between −0.02 and +0.71 Å. The O moves 0.53 Å relative to those neighbours.", "At a charge of 0 the defect can capture an electron from the conduction-band bottom, which frees 3.70 eV. The atoms then move, by 6.6 amu^½ Å in mass-weighted distance, and give 1.35 eV to phonons, so the emission peaks at 2.34 eV. Of that relaxation, 0.31 eV is the correction for the cell's size, mostly for the ions' polarisation beyond it. The motion and its forces are only those within the cell. By the forces that set off that motion, the phonons' mean energy is 52 meV, and so the Huang–Rhys factor is 26. That makes the band 0.62 eV wide at half its height in the cold, and 0.71 eV at 300 K. The two states' parabolas cross 1.0 eV up, which is the classical barrier to capture without light. Any error in HSE06's gap passes into these energies. Stiff modes rule the phonons' mean energy, and far softer ones the atoms' motion, so that Huang–Rhys factor can't be trusted. This isn't the light of a transition within Hf's own d or f shells, which wasn't calculated. The electron is taken from its band's edge, though by this method it first traps itself in this crystal, by perhaps 0.27 eV, which would lower the zero-phonon line by as much. In our tests in GaN, this method's emission peaks were 0.15 to 0.9 eV too low.", "By this method a hole also traps itself in the perfect crystal, by 0.72 eV, so no more than the rest of its depth binds it to the defect.", "O₂ is taken as no richer than at 1000 K and 1 bar, and all else is at 0 K. With the Fermi level less than 1.82 eV below the conduction-band bottom its energy is below zero, so it would form until it had pushed the Fermi level back.", "With two or more holes, this defect may have a lower structure than the search found, since two O atoms can then bond, and not every pair was tried. So the values that this is likeliest to change aren't given, and the others are for the structures that were found.", "The remaining notes are on the crystal's structure and ground state.", "The crystal lies 56 meV per atom above another structure of this formula, one built by analogy with a form of Nb₂O₅, in space group C2/c.", "Another structure of this formula, one from the Materials Project in space group C2/m, lies 42 meV per atom below the crystal."]}, "run_times": {"this_property": ["Our DFT code, r²SCAN single point (21 atoms, 48 k-points): 16 s on 4 vCPUs (AMD EPYC).", "Our DFT code, HSE06 single point with band energies (21 atoms, 3×3×3 k-mesh, bands at 6 k-points): 1.9 min on 16 vCPUs (AMD EPYC).", "Our DFT code, r²SCAN single point with band energies (21 atoms, 75 k-points, bands at 4 k-points): 26 s on 4 vCPUs (AMD EPYC).", "Our DFT code, r²SCAN DFPT Γ-point phonons, permittivity and Born charges with their ground state (21 atoms, 48 k-points, further k-points of its own for the field's response): 69 s on 16 vCPUs (AMD EPYC).", "pydefect, finite-size charge corrections, 19 runs: 2 to 4 s each on 4 vCPUs, summing to 47 s.", "Our DFT code, r²SCAN single point, 4 runs (84 atoms, 1 k-point): from 20 s to 60 s (both of those: charged cell) on 4 vCPUs (Intel Xeon), summing to 2.8 min.", "Our DFT code, r²SCAN single point with band energies (21 atoms, 75 k-points, bands at 14 k-points): 82 s on 4 vCPUs (Intel Xeon).", "Its runs, timed or not, include those on the perfect crystal, and any on an element, but not those behind its hull of competing phases."]}}